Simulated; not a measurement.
{"material": "amorphous Si₆₁B₃₉ oxynitride with 32% N", "family": "silicate glasses and oxynitrides", "design": {"base": "Si", "second": "B", "second_percent": 39, "third": null, "third_percent": 0, "fourth": null, "fourth_percent": 0, "nitrogen": 32}, "nominal_atomic_percent": {"B": 15.26, "N": 19.48, "O": 41.4, "Si": 23.87}, "method": "One cell of this glass, which learned potentials quenched from the melt and DFT then relaxed. One cell's values scatter about the glass's. Springs kept the hot anions from pairing. So fast a quench leaves more disorder than a real glass has, and the composition may really crystallise or unmix. VASP then calculated the cells in r²SCAN+rVV10 at one k-point, without spin. A cell counts as relaxed if no force is over 0.15 eV/Å. A learned potential proposes how the ions follow a strain or a field, and directions in which it slides are pinned. That can leave one cell's modulus a fifth too high. The moduli are Voigt's averages, an upper bound. Neighbours are counted within 1.32 times the cation's usual distance to its three nearest anions, and their means are over the cations. The mean bond length averages each kind of bond's median. The formation energy is from the elements' crystals and molecules, whose runs had their own cutoff and k-meshes, with no correction. The electrons' responses are plain r²SCAN's. The spectrum is of independent electrons on a finer mesh, with the empty bands raised by HSE06's shift. Tauc's line is fitted where α is 30,000 to 200,000 per cm, and no gap is given where it ends well below the cells' lowest transitions. The index is at 633 nm, from ε∞ in a finite field, with that spectrum's dispersion.", "check_against_measurements": {"summary": "Against measurements on dense films and bulk glasses of oxides and oxynitrides, this method's mean error, and its root-mean-square error in a change, were: density 1% low and 5% (45 cases); Young's modulus 18% low and 21% (29 cases); index 1% high and 3% (34 cases); dielectric constant κ 3% low and 37% (76 cases); Tauc gap 13% low and 23% (31 cases, and 1 with no value). Over amorphous materials of all sorts, they were 1% high and 2% for 50 bond lengths, and 1% high and 13% for 53 coordination numbers. No formation energy or thermal conductivity was compared.", "properties": {"density": {"bar": "met", "least_change_taken_as_resolved": "12%"}, "Young's modulus": {"bar": "missed, with an error in a change of 21% (23% among films), against a bar of 11% and 64% for predicting no change", "least_change_taken_as_resolved": "26%"}, "refractive index": {"bar": "missed, with an error in a change of 4.1% among films, against a bar of 3.5% and 19% for predicting no change", "least_change_taken_as_resolved": "7%"}, "dielectric constant κ": {"bar": "missed, with an error in a change of 37% (45% among films), against a bar of 15% and 90% for predicting no change", "least_change_taken_as_resolved": "57%"}, "Tauc gap": {"bar": "missed, with an error in a change of 23%, against a bar of 9% and 39% for predicting no change", "least_change_taken_as_resolved": "26%"}, "mean bond length": {"bar": "missed, with an error in a change of 2.7% among films, against a bar of 2% and 22% for predicting no change", "least_change_taken_as_resolved": "4%"}, "mean coordination number": {"bar": "missed, with an error in a change of 13% (15% among films), against a bar of 10% and 69% for predicting no change", "least_change_taken_as_resolved": "17%"}}}, "caution": "Some of these results are doubtful; see the notes after them.", "atoms_in_the_cell": {"B": 15, "N": 19, "O": 40, "Si": 23}, "density_g_per_cm3": 2.285, "youngs_modulus_gpa": 90.456, "mean_coordination": 3.553, "mean_bond_length_angstrom": 1.585, "formation_energy_ev_per_atom": -2.123, "static_dielectric_constant": 4.595, "refractive_index": 1.619, "tauc_gap_ev": 4.806, "bulk_modulus_gpa": 54.647, "shear_modulus_gpa": 36.947, "electronic_dielectric_constant": 2.575, "hse06_gap_between_levels_at_gamma_ev": 5.366, "failures": [], "structure_from_the_learned_potential": {"cubic_cell_side_angstrom": 10.784, "positions_angstrom": {"B": [[2.015, 10.451, 1.74], [8.26, 1.932, 2.277], [3.694, 4.592, 2.53], [0.991, 0.596, 8.163], [0.684, 2.49, 3.256], [2.973, 4.325, 4.876], [4.387, 10.607, 2.025], [2.576, 2.108, 5.236], [3.775, 0.225, 10.457], [8.751, 1.405, 10.563], [7.867, 8.35, 0.466], [3.682, 10.604, 6.158], [10.412, 0.875, 6.496], [4.812, 8.374, 6.957], [3.158, 0.201, 3.932]], "N": [[1.986, 10.453, 3.246], [5.517, 9.872, 1.663], [1.967, 3.536, 8.953], [9.108, 0.717, 7.001], [6.7, 8.503, 10.365], [4.129, 9.565, 6.705], [3.135, 0.759, 5.33], [8.835, 7.2, 0.695], [0.452, 3.775, 2.717], [8.218, 2.116, 9.422], [9.73, 3.713, 7.845], [1.022, 10.412, 9.026], [3.282, 10.706, 1.094], [0.715, 1.617, 7.264], [2.84, 5.584, 1.874], [7.288, 10.436, 8.179], [4.786, 10.153, 9.875], [0.828, 4.575, 6.625], [1.441, 2.086, 4.381]], "O": [[5.002, 4.282, 2.146], [9.467, 4.315, 4.994], [9.765, 5.635, 2.726], [5.905, 4.809, 6.256], [2.983, 5.779, 7.781], [0.649, 1.757, 10.53], [6.779, 9.315, 3.837], [2.227, 3.378, 0.839], [8.524, 3.045, 3.055], [8.839, 7.83, 3.531], [9.438, 0.205, 10.438], [3.298, 1.421, 9.955], [10.658, 1.362, 2.917], [4.661, 3.755, 8.32], [9.646, 8.779, 7.875], [4.64, 7.254, 6.178], [0.001, 0.069, 5.416], [5.736, 8.288, 7.958], [9.417, 6.296, 6.809], [10.421, 6.738, 9.212], [7.361, 5.809, 2.592], [0.858, 10.232, 1.036], [7.218, 4.503, 8.509], [3.069, 3.263, 5.788], [8.38, 9.206, 5.777], [5.182, 5.979, 4.002], [7.097, 7.028, 5.335], [0.466, 5.585, 0.566], [5.301, 6.62, 1.365], [3.255, 3.913, 3.616], [6.7, 2.328, 7.229], [3.767, 7.965, 0.23], [2.667, 5.618, 5.19], [1.008, 7.258, 6.914], [9.065, 4.691, 10.329], [8.047, 9.302, 1.462], [7.548, 0.834, 2.74], [3.772, 5.396, 10.162], [8.595, 2.024, 0.969], [4.337, 0.324, 3.302]], "Si": [[0.687, 3.331, 7.788], [0.74, 0.54, 4.061], [8.68, 6.731, 2.356], [7.014, 10.101, 2.436], [5.794, 5.647, 2.55], [9.918, 4.782, 6.477], [9.672, 4.167, 3.371], [1.385, 4.64, 1.518], [1.884, 5.895, 6.613], [5.7, 6.245, 5.512], [9.874, 6.087, 10.59], [3.823, 6.384, 0.66], [8.558, 3.785, 9.092], [0.289, 0.15, 10.461], [7.758, 8.313, 4.634], [6.152, 9.477, 8.998], [6.088, 3.835, 7.553], [10.336, 7.322, 7.702], [5.142, 8.916, 0.294], [8.614, 9.849, 7.207], [2.082, 2.469, 10.302], [3.365, 4.609, 8.805], [7.778, 1.312, 7.969]]}}, "structure_relaxed_by_dft": {"cubic_cell_side_angstrom": 10.76, "positions_angstrom": {"B": [[1.988, 10.413, 1.729], [8.24, 1.917, 2.283], [3.714, 4.56, 2.528], [1.022, 0.586, 8.126], [0.672, 2.48, 3.256], [2.976, 4.297, 4.864], [4.355, 10.57, 2.025], [2.554, 2.084, 5.245], [3.75, 0.208, 10.431], [8.722, 1.392, 10.531], [7.871, 8.343, 0.464], [3.675, 10.584, 6.177], [10.389, 0.889, 6.476], [4.791, 8.351, 6.957], [3.126, 0.175, 3.933]], "N": [[1.96, 10.399, 3.235], [5.497, 9.85, 1.666], [1.956, 3.537, 8.936], [9.086, 0.738, 6.988], [6.702, 8.505, 10.346], [4.086, 9.532, 6.735], [3.111, 0.737, 5.329], [8.861, 7.206, 0.683], [0.446, 3.763, 2.711], [8.181, 2.12, 9.406], [9.701, 3.699, 7.818], [1.036, 10.377, 8.986], [3.259, 10.675, 1.091], [0.73, 1.616, 7.237], [2.857, 5.556, 1.881], [7.262, 10.423, 8.151], [4.766, 10.122, 9.854], [0.818, 4.592, 6.616], [1.435, 2.055, 4.367]], "O": [[5.033, 4.274, 2.149], [9.433, 4.33, 4.982], [9.765, 5.636, 2.708], [5.871, 4.798, 6.226], [2.975, 5.775, 7.755], [0.633, 1.747, 10.492], [6.749, 9.258, 3.837], [2.222, 3.355, 0.85], [8.495, 3.052, 3.04], [8.865, 7.825, 3.555], [9.405, 0.187, 10.377], [3.286, 1.42, 9.943], [10.602, 1.347, 2.921], [4.65, 3.753, 8.309], [9.636, 8.782, 7.863], [4.623, 7.245, 6.155], [10.753, 0.055, 5.412], [5.72, 8.249, 7.956], [9.391, 6.304, 6.796], [10.431, 6.726, 9.179], [7.37, 5.844, 2.582], [0.834, 10.192, 1.015], [7.201, 4.516, 8.48], [3.044, 3.249, 5.791], [8.378, 9.203, 5.763], [5.181, 6.001, 3.977], [7.098, 7.005, 5.343], [0.498, 5.576, 0.558], [5.302, 6.608, 1.339], [3.265, 3.873, 3.605], [6.673, 2.335, 7.205], [3.74, 7.954, 0.242], [2.675, 5.601, 5.16], [1.015, 7.266, 6.868], [9.061, 4.685, 10.305], [8.024, 9.262, 1.495], [7.518, 0.828, 2.765], [3.763, 5.386, 10.141], [8.574, 1.98, 0.976], [4.302, 0.315, 3.302]], "Si": [[0.688, 3.326, 7.762], [0.724, 0.512, 4.045], [8.702, 6.758, 2.35], [6.985, 10.075, 2.453], [5.808, 5.651, 2.536], [9.887, 4.786, 6.468], [9.644, 4.17, 3.361], [1.394, 4.627, 1.534], [1.89, 5.898, 6.576], [5.686, 6.24, 5.493], [9.883, 6.076, 10.56], [3.807, 6.372, 0.66], [8.534, 3.782, 9.071], [0.278, 0.136, 10.409], [7.756, 8.288, 4.64], [6.135, 9.458, 8.976], [6.067, 3.841, 7.531], [10.329, 7.327, 7.676], [5.135, 8.885, 0.301], [8.597, 9.848, 7.194], [2.069, 2.464, 10.279], [3.349, 4.604, 8.783], [7.752, 1.322, 7.943]]}}, "notes_on_the_results": {"known_limit": "Over the 6 cells of amorphous Si₆₁B₃₉ oxynitride with 32% N, 10 of the 90 B atoms have only two neighbours. The learned potential's fast quench often leaves such atoms, so boron's coordination here, and the properties that depend on it, needn't be a real glass's."}, "run_times": ["melt and quench on the learned potential PET-MAD-S 1.6 (with VASP's single points, to correct its pressure), 6 runs (97 to 100 atoms): 7,055 to 7,479 s each on 4 vCPUs (AMD EPYC).", "r²SCAN+rVV10 relaxation in VASP, 6 runs (97 to 100 atoms): 243 to 491 s each on 16 vCPUs (AMD EPYC).", "r²SCAN response to a field in VASP, 4 runs (97 to 100 atoms): 661 to 1,647 s each on 16 vCPUs (AMD EPYC).", "r²SCAN response to a field in VASP (again, by damped steps, as the Born charges had missed their sum rule), 3 runs (97 to 100 atoms): 1,321 to 1,848 s each on 16 vCPUs (AMD EPYC).", "r²SCAN+rVV10 force constants in VASP, 4 runs (97 to 100 atoms): 251 to 599 s each on 16 vCPUs (AMD EPYC).", "r²SCAN+rVV10 elastic constants in VASP, 6 runs (97 to 100 atoms): 565 to 979 s each on 16 vCPUs (AMD EPYC, Intel Xeon).", "HSE06 levels in VASP, 4 runs (97 to 100 atoms): 62 to 152 s each on 16 vCPUs (AMD EPYC).", "r²SCAN optical spectrum in VASP, 4 runs (97 to 100 atoms): 313 to 574 s each on 16 vCPUs (AMD EPYC)."]}